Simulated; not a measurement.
{"formula": "LaMgB12", "space_group": "P4/mmm", "property": "Bader charges", "method": {"name": "r²SCAN, with Bader's analysis of the density", "program": "our DFT code", "known_error": "In our tests on over 100 crystals, our DFT code's and VASP's mean charges of an element differed by 0.01 e in the median, and by about 0.3 e at most, in perchlorates, where our DFT code's match a calculation with all the electrons."}, "notes": ["Sites are numbered by element in the order of the structure's list, and are given only where an element's atoms differ by 0.05 e or more.", "A Bader charge is not an oxidation state: in a salt it's usually smaller, and in an alloy it also counts how the atoms share the space.", "Our own script averages the atoms' charges, and gives any maximum of the density on a bond between two like atoms of a non-metal or metalloid to those atoms.", "Electrons between the atoms, as in an electride, count as an atom's unless the density has a maximum there."], "values": {"mean_charges_e": {"La": 1.77, "Mg": 1.78, "B": -0.3}, "charges_of_unlike_sites_e": {"B1": -0.32, "B2": -0.27, "B3": -0.3}, "mean_basin_volumes_Å3": {"La": 19.7, "Mg": 6.9, "B": 9.5}}, "structure": {"cell": {"a": 4.123, "c": 8.267}, "sites": [["La", "1a", 0, 0, 0], ["Mg", "1b", 0, 0, 0.5], ["B", "2h", 0.5, 0.5, 0.1013], ["B", "2h", 0.5, 0.5, 0.4009], ["B", "8t", 0.2004, 0.5, 0.2528]], "relaxed_in": "r²SCAN", "starting_structure": "a calculated one from the Alexandria database"}, "ground_state": {"method": "r²SCAN", "program": "our DFT code", "energy_above_hull_meV_per_atom": 76, "magnetic_order": "none"}, "run_times": {"this_property": ["Our DFT code, r²SCAN single point with Bader charges (14 atoms, 576 k-points): 35 s on 4 vCPUs (Intel Xeon)."]}}